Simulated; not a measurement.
{"formula": "VCoGa2", "space_group": "P4/mmm", "property": "altermagnetism and spin splitting", "method": {"name": "r²SCAN", "program": "dft", "known_error": "Its classing of a given order agreed with a second analysis for all 137 antiferromagnets in our tests, so it is as sure as the calculated order and structure."}, "notes": ["The remaining notes are on the crystal's structure and ground state.", "r²SCAN puts the magnetic metals Cr, Fe and Co too low in energy beside many of their compounds, so one that has been made can seem unstable, most of all where that element is among its competing phases.", "r²SCAN can give a metal moments that are too large, or that the real one lacks, and can choose the wrong order."], "caution": "The crystal's structure or ground state is in some doubt; see the notes after the results.", "structure": {"cell": {"a": 2.784, "c": 6.588}, "sites": [["V", "1a", 0, 0, 0], ["Co", "1b", 0, 0, 0.5], ["Ga", "2h", 0.5, 0.5, 0.2766]], "relaxed_in": "r²SCAN", "starting_structure": "a calculated one from the Alexandria database"}, "values": {"is_altermagnet": false, "largest_spin_moment_within_a_sphere_μB": 0.78}, "ground_state": {"method": "r²SCAN", "program": "dft", "energy_above_hull_meV_per_atom": 113, "magnetic_order": "antiferromagnetic"}, "notes_on_the_results": {"notes": ["In the calculated order, spins are opposed in half of the Co–Co pairs at 2.78 Å and in half of the V–V pairs at 2.78 Å. The real crystal's pattern can be another.", "It isn't an altermagnet, since a translation takes one spin's atoms to the other's, which makes the two spins' bands the same at every k-point. None of the orders that were searched is one.", "The remaining notes are on the crystal's structure and ground state.", "In its magnetic order, a distortion strains the crystal by up to 0.7%, which is averaged out in the structure that is given."]}}